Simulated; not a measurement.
{"film": "amorphous In–Ga–Zn oxide (In:Ga:Zn = 2:1:2)", "defect": "one added O", "series": "Added O atoms in amorphous In–Ga–Zn oxide (In:Ga:Zn = 2:1:2), from site to site", "method": "Plane-wave PAW DFT in our DFT code, at the one k-point (¼, ¼, ¼) and at the film's own fixed lattice. r²SCAN found the structures, with the middle of a smooth cutoff at 330 eV in the searches and then at 540 eV. HSE06, DD-PBE0 and HISS are single points at those structures, at 510 eV. DD-PBE0 has 1/ε∞ = 0.265 of exact exchange, by the film's calculated ε∞, and HISS is a double range-separated hybrid. An even number of electrons was relaxed without spin, and then tested for a lower magnetic state in r²SCAN, but in the hybrids only at a peroxide's saddles with a narrow gap. \"HSE06, relaxed\" is no single point, but has each structure converged again in HSE06. At each charge DFT relaxed starting structures about the site. Where a first round of those gave a form of the wanted sort, with an even number of electrons, a learned potential proposed more. The lowest form of that sort was taken, which needn't be the lowest in the cell. Where hops were searched, it then settled, step by step, into any lower minimum that it reaches with its charge kept, either over less than 0.2 eV or, if that minimum is no hop away, by a way no higher than its lowest hop. The film wasn't annealed about it. At −2 the added O is an oxide ion like the rest, and is taken to be the one that is left over when all O are matched to the perfect film's sites by the least movement. At 0 two O are bonded, as a peroxide. The first starts lay within about 3.5 Å of the chosen O, and were followed wherever they relaxed to. The charge −1, which has one hole within 4.2 Å of the added O, was searched from their forms. A single hole counts as trapped if two atoms have at least 0.45 of its spin in r²SCAN, by Hirshfeld's moments. r²SCAN tends to spread a hole, and to distort the film too little about it. It may find none where a hybrid would, and the hybrids' single points may bind one too weakly. That, or a missed form, would make the correlation energy U too low. So a hole was also relaxed in HSE06 directly, with the metals pushed back from one O near the defect, and the spin set there. It began from r²SCAN's lowest minimum, or from the form with no hole, and r²SCAN's starts may include its result. In \"HSE06, relaxed\", levels and comparisons between sites take the lower of the two forms, unless that hole went over 4.2 Å away. Where it's over 0.1 eV the lower, those comparisons leave out the other methods' values that involve this charge, as a film's means always do. They leave out those values in every method where HSE06's hole didn't stay at the defect, and r²SCAN's lies over 0.2 eV above one that spread or went elsewhere. A formation energy has the Fermi level at the same method's conduction edge, counts O from ½O₂ at rest, and has Kumagai and Oba's correction for a charge's images. A level (q/q′) is the Fermi level at which those charges' lowest forms tie. Unless they say otherwise, levels are counted from the same method's conduction edge in the perfect cell, with its atoms at rest, so a positive one is in the band. The valence edge is that cell's highest filled level, and a level under it means that the holes would rather be in the band. Two charges' forms may lie at different places, and what is calculated from both then includes the energy of that move. The edges are from a 2×2×2 mesh through Γ. Electrons that spread over more than a quarter of the atoms are the band's, and give no value. Atoms' charges and spins, lengths and harmonic wavenumbers are r²SCAN's, the last with all but the defect's own atoms held. A free energy adds the ideal gases, those atoms' modes and an O₂'s spin states, less the chosen O's three modes for each O of the film that those atoms include or replace, and no other change in the film's vibrations or edges. To see whether the glass itself had relaxed, each of r²SCAN's forms was undone and relaxed, which can miss a gain. A form one hop away wasn't, and may include one. It's the end of a hop that was recorded, and others may end lower. In, Ga and Zn count as bonded to O, F or N within 2.65, 2.35 and 2.5 Å, and to Cl within 0.35 more. Two anions are bonded within 2.1 Å, or 2.3 with Cl. A metal's count of O leaves out an added O₂. Its bond to O is broken or made if it passes that length by 0.15 Å on both sides. Coordinates are in Å from the middle of the defect's anions, or from the O that has most of a lone hole, as are a form's distances to the chosen site and to other forms. The film's change leaves out any atom that is added or taken out, with its bonds.", "film's_making": "The film is modelled by 7 cubic, periodic and stoichiometric cells of 161 atoms, with no surface and no hydrogen of their own. A learned potential cooled each from a melt, at 10 K/ps from 1,900 to 700 K, at no pressure. 1 more of this film's cells was dropped for beginning to crystallise. r²SCAN relaxed the cells to zero pressure, though a cube keeps a shear stress of about 1 GPa, and aged them: it put a vacancy (neutral, and +2) or a proton at each O, or a hydride beside each metal atom, relaxed, undid that and relaxed again, and kept any form that was over 0.04 eV lower with no O–O or metal–metal bond. A wider search can still find lower ones. A sputtered or ALD film isn't made so, and its structure may differ.", "known_errors": "At 30 sites of ten such defects in three compositions, r²SCAN's search was repeated with up to twice the starts and other random shakes. Of their 55 forms, 51 kept their energy within 0.05 eV. The other four differed by 0.3 to 0.5 eV (20 to 35% of r²SCAN's mean gap), two each way, so a search can miss a lower form. In cells four times as large, relaxed again in r²SCAN at the lower cutoff and with no new search, 55 formation energies moved by 0.13 eV, and 39 levels by 0.12 (root mean squares; both about 9% of that gap). Those of charged added O, of two holes and of two trapped electrons moved by up to 0.5. At the same structures, 16 r²SCAN levels differed in VASP by 0.04 eV, and 47 formation energies by 0.08 (root mean squares; 3 and 6% of that gap). From each method's conduction edge, 27 two-electron levels of added O, and of N, F or Cl in an O's place, lay on average 0.60 eV higher in r²SCAN than in the RPA with G₀W₀'s edge, and 0.42 higher in HSE06 (20 and 14% of G₀W₀'s gap). DD-PBE0's and HISS's differed from the RPA's by 2 and 4% of it (root mean squares).", "lab_check": "No energy or level of this defect in an amorphous film was compared with a measurement, so those and their trends with composition are unchecked. We found no sound measured energy of a peroxide of In, Ga or Zn. In crystals, the enthalpies of making Li₂O₂, SrO₂ and BaO₂ from their metals' oxides and O₂ were compared with measured ones, at 298 K and with r²SCAN's harmonic modes. HSE06's were too high by 0.29 eV for each added O (a root mean square; 49% of their size), which misses our bar of 0.2 eV, DD-PBE0's by 49%, HISS's by 41% and r²SCAN's by 27%. HSE06's changes between metals were off by 17% of the measured changes, within our bar of 50%. HSE06's gap of amorphous InGaZnO₄ is 21% under measured ones, and DD-PBE0's and HISS's are 8 to 9% over.", "cell": {"atoms": "In28 Ga14 Zn28 O91", "side_Å": 12.69, "film's_density_g/cm³": 6.03}, "site": "cell 7, site 105, an O that was chosen at random, apart from its cell's others", "cell's_gap_eV": {"r²SCAN": 1.11, "HSE06": 2.23, "DD-PBE0": 3.07, "HISS": 3.14, "HSE06, relaxed": 2.27}, "calculated_static_permittivity_in_the_correction": 13.2, "charges": [{"charge": "0", "starting_structures": "54", "it_is": "a peroxide ion", "bonds": ["O–O at 1.495 Å"], "its_anions": [{"atom": "O", "its_metals_(and_how_many_O_each_has)": "Ga at 1.97 Å (5 O), In at 2.24 Å (5 O)", "Bader_charge_e": -0.7}, {"atom": "O", "its_metals_(and_how_many_O_each_has)": "Zn at 1.98 Å (4 O), Zn at 2.00 Å (4 O), Zn at 2.43 Å (5 O)", "Bader_charge_e": -0.74}], "from_the_chosen_site_Å": 3.21, "film's_change": {"furthest_move": "O by 1.27 Å", "move_over_0.5_Å": "6 O, 4 Zn, 1 In and 1 Ga", "bonds_broken": "1 In–O and 5 Zn–O", "bonds_made": "2 In–O, 2 Ga–O and 3 Zn–O"}, "atoms_within_3.5_Å_xyz": "O -0.70 -0.02 0.26; O 0.70 0.02 -0.26; Zn 1.08 -1.95 -0.25; Zn 1.42 1.85 -0.11; Ga -0.90 1.16 1.83; In -1.59 -0.56 -1.72; O -0.62 -2.46 -1.13; O 0.77 2.11 1.75; Zn 1.64 0.06 -2.51; O -1.55 1.51 -2.20; O -1.56 2.74 0.73; O -0.09 -0.64 -3.19; O 2.08 -1.88 -1.98; O -0.16 0.33 3.42", "its_own_atoms'_wavenumbers_cm⁻¹": [845, 520, 479, 255, 230, 220], "formation_energy_eV": {"r²SCAN": 0.58, "HSE06": 0.8, "DD-PBE0": 0.79, "HISS": 0.81, "HSE06, relaxed": 0.8}, "to_add_for_a_free_energy_eV": {"against": "0.2 bar of O₂", "100 °C": 0.37}}, {"charge": "−1", "starting_structures": "9, of which 7 spread the hole over many atoms", "its_anions": [{"atom": "O", "its_metals_(and_how_many_O_each_has)": "Zn at 1.89 Å (4 O), Zn at 1.94 Å (4 O), Zn at 2.00 Å (5 O), In at 2.46 Å (6 O)", "Bader_charge_e": -1.14, "spin": 0.28}], "atoms_with_at_least_0.1_of_the_hole's_spin": [{"atom": "O", "its_metals_(and_how_many_O_each_has)": "Ga at 1.88 Å (5 O), In at 2.14 Å (6 O)", "Bader_charge_e": -0.92, "spin": 0.61, "is_the_defect's_own_atom": false}, {"atom": "O", "its_metals_(and_how_many_O_each_has)": "Zn at 1.89 Å (4 O), Zn at 1.94 Å (4 O), Zn at 2.00 Å (5 O), In at 2.46 Å (6 O)", "Bader_charge_e": -1.14, "spin": 0.28, "from_the_first_Å": 2.22, "is_the_defect's_own_atom": true}], "from_the_chosen_site_Å": 2.5, "film's_change": {"furthest_move": "O by 1.27 Å", "move_over_0.5_Å": "6 O, 4 Zn and 1 In", "bonds_broken": "1 In–O and 5 Zn–O", "bonds_made": "2 In–O, 2 Ga–O and 3 Zn–O"}, "atoms_within_3.5_Å_xyz": "O 0.00 0.00 0.00; Zn 0.64 1.69 0.55; Zn 0.31 -1.86 0.46; Zn 0.83 -0.06 -1.82; O -1.80 -0.44 1.23; In -2.22 -0.63 -0.87; O 1.33 -2.02 -1.33; O -0.92 -0.81 -2.56; O -1.31 -2.62 -0.46; O 2.47 1.63 0.92; O -0.02 1.93 2.43; O -2.32 1.40 -1.52; Ga -1.69 0.94 2.49; O 2.91 0.25 -1.65; O 0.53 3.34 -0.48; O 0.64 1.54 -3.07", "formation_energy_eV": {"r²SCAN": 0.19, "HSE06": 0.41, "DD-PBE0": 0.04, "HISS": -0.01, "HSE06, relaxed": 0.38}, "of_which_the_images'_correction_in_r²SCAN_eV": 0.05, "the_hole_as_it_relaxed_in_HSE06_directly,_with_that_method's_lengths_and_spins": {"its_anions": [{"atom": "O", "its_metals_(and_how_many_O_each_has)": "Zn at 1.90 Å (4 O), Zn at 1.94 Å (4 O), Zn at 2.00 Å (5 O), In at 2.46 Å (6 O)", "spin": 0.24}], "atoms_with_at_least_0.1_of_the_hole's_spin": [{"atom": "O", "its_metals_(and_how_many_O_each_has)": "Ga at 1.89 Å (5 O), In at 2.15 Å (6 O)", "spin": 0.68, "is_the_defect's_own_atom": false}, {"atom": "O", "its_metals_(and_how_many_O_each_has)": "Zn at 1.90 Å (4 O), Zn at 1.94 Å (4 O), Zn at 2.00 Å (5 O), In at 2.46 Å (6 O)", "spin": 0.24, "from_the_first_Å": 2.2, "is_the_defect's_own_atom": true}], "from_the_chosen_site_Å": 2.52, "from_the_other_charges'_forms_Å": {"0": 1.0, "−2": 2.0}, "film's_change": {"furthest_move": "O by 1.28 Å", "move_over_0.5_Å": "7 O, 4 Zn and 1 In", "bonds_broken": "1 In–O and 5 Zn–O", "bonds_made": "2 In–O, 2 Ga–O and 3 Zn–O"}, "formation_energy_eV": {"HSE06, relaxed": 0.38}}}, {"charge": "−2", "starting_structures": "48", "it_is": "an oxide ion", "its_anions": [{"atom": "O", "its_metals_(and_how_many_O_each_has)": "Zn at 1.95 Å (4 O), Zn at 1.98 Å (4 O), Ga at 2.03 Å (5 O), In at 2.29 Å (6 O)", "Bader_charge_e": -1.29}], "from_the_chosen_site_Å": 3.54, "film's_change": {"furthest_move": "O by 1.32 Å", "move_over_0.5_Å": "7 O, 1 Zn and 1 In", "bonds_broken": "3 In–O and 3 Zn–O", "bonds_made": "2 In–O and 3 Zn–O"}, "atoms_within_3.5_Å_xyz": "O 0.00 0.00 0.00; Zn -0.01 -1.44 -1.31; Zn 0.43 1.60 -1.09; Ga -1.78 0.85 0.46; In 0.72 1.11 1.86; O -0.57 2.42 0.46; O -1.28 0.57 2.29; O -2.18 0.88 -1.39; O 1.05 -2.59 -0.23; O 2.20 2.19 -1.20; In 0.65 -2.88 1.70", "its_own_atoms'_wavenumbers_cm⁻¹": [565, 404, 344], "formation_energy_eV": {"r²SCAN": -0.67, "HSE06": -0.84, "DD-PBE0": -1.58, "HISS": -1.77, "HSE06, relaxed": -0.91}, "of_which_the_images'_correction_in_r²SCAN_eV": 0.37, "to_add_for_a_free_energy_eV": {"against": "0.2 bar of O₂"}}], "between_the_charges'_forms_in_r²SCAN_Å": {"0 and −1": 1.1, "0 and −2": 1.7, "−1 and −2": 2.1}, "levels_from_the_conduction_edge_eV": {"(0/−2)": {"r²SCAN": -0.63, "HSE06": -0.82, "DD-PBE0": -1.18, "HISS": -1.29, "HSE06, relaxed": -0.85}, "(0/−1)": {"r²SCAN": -0.39, "HSE06": -0.39, "DD-PBE0": -0.75, "HISS": -0.81, "HSE06, relaxed": -0.41}, "(−1/−2)": {"r²SCAN": -0.86, "HSE06": -1.25, "DD-PBE0": -1.62, "HISS": -1.77, "HSE06, relaxed": -1.29}}, "those_levels_over_the_valence_edge_eV": {"(0/−2)": {"r²SCAN": 0.49, "HSE06": 1.41, "DD-PBE0": 1.89, "HISS": 1.85, "HSE06, relaxed": 1.41}, "(0/−1)": {"r²SCAN": 0.72, "HSE06": 1.84, "DD-PBE0": 2.32, "HISS": 2.33, "HSE06, relaxed": 1.85}, "(−1/−2)": {"r²SCAN": 0.25, "HSE06": 0.99, "DD-PBE0": 1.45, "HISS": 1.37, "HSE06, relaxed": 0.97}}, "correlation_energy_U,_the_second_electron's_level_less_the_first's_eV": {"r²SCAN": -0.47, "HSE06": -0.86, "DD-PBE0": -0.86, "HISS": -0.95, "HSE06, relaxed": -0.88}, "stablest_of_these_charges_at_the_conduction_edge,_before_any_hop": {"r²SCAN": "−2", "HSE06": "−2", "DD-PBE0": "−2", "HISS": "−2", "HSE06, relaxed": "−2"}, "those_methods_agree_on_it": true, "notes": ["At charge 0, this is the form into which it settled while its hops were searched, 0.12 eV under the first search's lowest in r²SCAN.", "At charge 0, the film doesn't go back once the defect is undone, but in r²SCAN stays 0.07 eV over where it began.", "At charge −1, the film doesn't go back once the defect is undone, but in r²SCAN stays 0.07 eV over where it began."], "note_on_the_runs": "A run of rough relaxations has up to four, with the time of all and the steps of the longest.", "run_times": ["rough r²SCAN relaxations of a search, in our DFT code, 48 runs (161 to 162 atoms): 136 to 1,394 s each on 4 vCPUs (AMD EPYC, AMD EPYC 9755, Intel Xeon).", "relaxations with a learned potential, and not DFT, 2 runs (162 atoms): 6 to 8 s each on one shared H100.", "r²SCAN relaxation and single point, in our DFT code, 10 runs (161 to 162 atoms): 146 to 773 s each on 8 vCPUs (AMD EPYC, Intel Xeon).", "single points in HSE06, DD-PBE0, HISS, with the search for lower states, in our DFT code, 5 runs (162 atoms): 37 to 99 s each on one H100.", "HSE06 relaxation and single point, in our DFT code, 7 runs (162 atoms): 22 to 60 s each on one H100.", "r²SCAN force constants by finite differences, in our DFT code, 4 runs (161 to 162 atoms): 160 to 1,234 s each on 8 vCPUs (AMD EPYC, Intel Xeon).", "the molecule O₂ in each method, in our DFT code (2 atoms): 48 s on one H200.", "rough r²SCAN relaxations of a search, in our DFT code (161 atoms): 15 s on one H100.", "r²SCAN relaxation and single point, in our DFT code (161 atoms): 20 s on one H200.", "single points in HSE06, DD-PBE0, HISS, with the search for lower states, in our DFT code (161 atoms): 41 s on one H200.", "HSE06 relaxation and single point, in our DFT code (161 atoms): 20 s on one H200.", "single points in r²SCAN, HSE06, DD-PBE0, HISS, with the search for lower states, in our DFT code (161 atoms): 128 s on one H200.", "single points in HSE06, with the search for lower states, in our DFT code (161 atoms): 36 s on one H200."]}